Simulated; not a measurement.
{"formula": "ErOF", "space_group": "R-3m", "property": "phonon spectrum", "method": {"name": "harmonic phonons by finite displacements in r²SCAN", "program": "Our DFT code for the forces and phonopy 4.13 for the interpolation, with our own scripts for the force constants and sums", "known_error": "In our tests of r²SCAN on insulators without moments, the highest optical frequency at Γ, without any longitudinal shift, was typically 1.3% from the measured one (91 crystals) and the entropy at 298 K 1.2% (62), with nine in ten within about 6 and 4%, but one soft polar mode was 30% too low."}, "notes": ["The force constants are from frozen waves at 8 distinct wavevectors, on a superlattice that is at least 14 Å across.", "The LO–TO splitting is from Born charges and ε∞ found by perturbation theory in our DFT code with r²SCAN.", "The optical frequencies at Γ are without the shift of the longitudinal modes.", "The sums over the modes are given whether or not the crystal survives to each temperature, and leave out anharmonicity and thermal expansion.", "The sums also lack the part of the 4f electrons that are held in the core.", "An instability between the calculated wavevectors could be missed, as could a weak one to a uniform strain.", "The Debye temperature is that of a Debye spectrum with the same mean frequency, and can lie far from the usual one, which rests on the sound waves.", "The dispersion's lines are in the reciprocal axes of the conventional cell, and run from Γ up to the wave that doubles the primitive cell. A point with * is interpolated, which is least sure for the lowest branches, and can make a real mode imaginary. At ζ = 0 the longitudinal modes have their shift for that direction.", "Wavevectors q are in the reciprocal axes of the conventional cell.", "Our tests of these vibrations against measurement had no crystal with a partly filled 4f shell in the core.", "The remaining notes are on the crystal's structure and ground state.", "Er is calculated as trivalent, with its 4f electrons held in the core, so their moment and levels are left out. Its PAW file is pslibrary's, regenerated with an added f projector that was set by agreement with VASP.", "The gap in r²SCAN is usually too narrow, but the 4f levels that are left out, above all Pr's and Tb's, can really lie inside a wide gap, and make the real one narrower still."], "structure": {"cell": {"a": 3.745, "c": 18.623}, "sites": [["Er", "6c", 0, 0, 0.2416], ["O", "6c", 0, 0, 0.1212], ["F", "6c", 0, 0, 0.3695]], "relaxed_in": "r²SCAN", "starting_structure": "a calculated one from the Materials Project"}, "values": {"has_imaginary_modes": false, "highest_frequency_cm-1": 593, "optical_frequencies_at_gamma_cm-1": [104, 104, 186, 223, 223, 237, 319, 319, 360, 435, 435, 489, 489, 496, 497], "highest_longitudinal_frequency_at_gamma_cm-1": 593, "frequencies_at_zone_boundary_cm-1": {"q = (0, 0, 3/2)": [61, 61, 94, 94, 110, 151, 228, 228, 309, 309, 361, 407, 441, 441, 486, 486, 492, 574], "q = (0, 1/2, 1)": [94, 100, 122, 126, 140, 190, 213, 221, 236, 330, 349, 363, 381, 416, 430, 489, 547, 587], "q = (1/2, 0, 1/2)": [96, 124, 132, 136, 181, 184, 212, 219, 251, 300, 307, 331, 394, 421, 453, 488, 548, 589]}, "dispersion_cm-1": {"(ζ, 0, 0)": {"ζ = 0": [0, 0, 0, 104, 104, 186, 223, 237, 316, 319, 319, 360, 435, 489, 489, 496, 497, 593], "ζ = 3/8*": [89, 102, 121, 147, 160, 174, 200, 221, 248, 310, 326, 354, 400, 411, 458, 490, 554, 586], "ζ = 3/4": [70, 79, 112, 119, 167, 175, 214, 216, 230, 332, 335, 346, 408, 438, 465, 490, 547, 592], "ζ = 9/8*": [58, 64, 93, 102, 125, 168, 225, 226, 287, 312, 343, 371, 436, 457, 475, 486, 530, 575], "ζ = 3/2": [94, 100, 122, 126, 140, 190, 213, 221, 236, 330, 349, 363, 381, 416, 430, 489, 547, 587]}, "(ζ, ζ, 0)": {"ζ = 0": [0, 0, 0, 104, 104, 186, 223, 237, 316, 319, 319, 360, 435, 489, 489, 496, 497, 593], "ζ = 1/6*": [75, 83, 118, 141, 162, 168, 209, 218, 229, 316, 334, 374, 409, 413, 465, 492, 561, 578], "ζ = 1/4": [98, 118, 126, 168, 172, 175, 183, 191, 229, 334, 336, 357, 384, 394, 445, 504, 567, 567], "ζ = 1/3*": [110, 116, 141, 165, 175, 180, 180, 220, 224, 318, 319, 341, 389, 405, 431, 511, 565, 567], "ζ = 1/2": [94, 100, 122, 126, 140, 190, 213, 221, 236, 330, 349, 363, 381, 416, 430, 489, 547, 587]}, "(0, 0, ζ)": {"ζ = 0": [0, 0, 0, 104, 104, 186, 223, 223, 319, 319, 360, 401, 435, 435, 489, 489, 496, 574], "ζ = 3/8*": [21, 21, 36, 103, 103, 182, 224, 224, 318, 318, 360, 402, 436, 436, 488, 488, 496, 574], "ζ = 3/4*": [40, 40, 70, 101, 101, 172, 226, 226, 314, 314, 360, 404, 438, 438, 487, 487, 494, 574], "ζ = 9/8*": [55, 55, 97, 97, 97, 159, 228, 228, 310, 310, 361, 406, 440, 440, 486, 486, 493, 574], "ζ = 3/2": [61, 61, 94, 94, 110, 151, 228, 228, 309, 309, 361, 407, 441, 441, 486, 486, 492, 574]}}, "density_of_states": {"bin_width_cm-1": 40, "percent_of_modes": [0, 3, 12, 9, 11, 12, 3, 6, 10, 5, 8, 5, 6, 4, 7]}, "mean_frequency_cm-1": 297, "mean_frequency_by_element_cm-1": {"Er": 144, "O": 452, "F": 295}, "debye_temperature_of_the_mean_frequency_K": 570, "widest_gap_cm-1": 0, "zero_point_energy_meV_per_atom": 55.2, "vibrational_free_energy_meV_per_atom": {"50 K": 55, "100 K": 53, "200 K": 42, "298 K": 23, "600 K": -74, "1000 K": -260}, "vibrational_entropy_J_per_K_mol_atoms": {"50 K": 1.5, "100 K": 5.8, "200 K": 15.0, "298 K": 22.5, "600 K": 38.2, "1000 K": 50.5}, "isochoric_heat_capacity_J_per_K_mol_atoms": {"50 K": 3.5, "100 K": 9.4, "200 K": 17.1, "298 K": 20.5, "600 K": 23.7, "1000 K": 24.5}, "isochoric_specific_heat_at_298_K_J_per_g_K": 0.305, "mean_on_site_force_constant_N_per_m": {"Er": 251, "O": 204, "F": 107}, "rms_displacement_along_one_axis_at_298_K_Å": {"Er": 0.061, "O": 0.071, "F": 0.086}, "rms_displacement_along_one_axis_at_0_K_Å": {"Er": 0.029, "O": 0.052, "F": 0.058}, "rms_displacement_by_axis_at_298_K_Å": {"Er": {"c": 0.062, "perpendicular to c": 0.061}, "O": {"c": 0.073, "perpendicular to c": 0.07}, "F": {"c": 0.083, "perpendicular to c": 0.087}}}, "ground_state": {"method": "r²SCAN", "program": "our DFT code", "energy_above_hull_meV_per_atom": 0, "magnetic_order_without_4f_moments": "none"}, "notes_on_the_results": {"notes": ["The zone's boundary is listed only where a wave doubles the cell. The softest mode there has 92% of its kinetic energy on Er, and moves the atoms mostly perpendicular to c. Er moves furthest.", "The spectrum has no gap wider than 6 cm⁻¹."]}, "run_times": {"this_property": ["Our DFT code, r²SCAN single point, 22 runs: from 8 s (6 atoms, 256 k-points) to 47 s (12 atoms, 128 k-points) on 4 vCPUs (AMD EPYC), summing to 9.9 min.", "Our DFT code, r²SCAN single point, 22 runs (24 atoms, 64 k-points): 13 to 24 s each on 16 vCPUs (AMD EPYC), summing to 6.7 min.", "Our DFT code, r²SCAN DFPT permittivity and Born charges with their ground state (6 atoms, 108 k-points): 27 s on 4 vCPUs (AMD EPYC).", "phonopy, phonon spectrum and thermal properties from given force constants (6 atoms): 2 s on 4 vCPUs (Intel Xeon).", "phonopy, phonon density of states from given force constants (6 atoms): 2 s on 4 vCPUs (Intel Xeon).", "phonopy, phonon dispersion from given force constants (6 atoms): 1 s on 4 vCPUs (Intel Xeon).", "Together these used 2.5 vCPU-hours."]}}